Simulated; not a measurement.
{"formula": "BaY2GeN4", "space_group": "Cmcm", "property": "effective masses", "method": {"name": "r²SCAN without spin–orbit coupling or phonons, as the bare bands' conductivity masses, averaged over each edge's carriers at 300 K", "program": "The DFT code and BoltzTraP2 26.3.1", "known_error": "In our tests against HSE06 with spin–orbit coupling, r²SCAN's mean masses were 8% off for the electrons of 12 semiconductors and 13% off for the holes of nine, which were mostly too light."}, "notes": ["A carrier's mass is the harmonic mean over directions.", "The distance to the next band is the least at one k-point, among the states within 0.1 eV of the edge.", "Coordinates of k are in the reciprocal axes of the conventional cell.", "The remaining notes are on the crystal's structure and ground state.", "The gap in r²SCAN is typically 20 to 30% too narrow, by our tests."], "caution": "Some of these results are doubtful; see the notes after them.", "structure": {"cell": {"a": 3.433, "b": 12.198, "c": 11.83}, "sites": [["Ba", "4c", 0, 0.0904, 0.25], ["Y", "8f", 0, 0.3692, 0.0396], ["Ge", "4c", 0, 0.819, 0.25], ["N", "4a", 0, 0, 0], ["N", "4c", 0, 0.4054, 0.25], ["N", "8f", 0, 0.2576, 0.6176]], "relaxed_in": "r²SCAN", "starting_structure": "a calculated one from the Alexandria database"}, "values": {"electron_mass_mₑ": 0.42, "electron_masses_by_direction_mₑ": {"along a": 0.22, "along b": 0.55, "along c": 1.3}, "electron_density_of_states_mass_mₑ": 0.52, "effective_density_of_conduction_states_at_300_K_per_cm3": 9.5e+18, "conduction_bottom_at": "zone-boundary point k = (0, 1, 0)", "distance_to_the_next_conduction_band_eV": 0.15, "hole_mass_mₑ": 1.4, "hole_masses_by_direction_mₑ": {"along a": 0.49, "along b": 20, "along c": 36}, "hole_density_of_states_mass_mₑ": 6.5, "effective_density_of_valence_states_at_300_K_per_cm3": 4.1e+20, "valence_top_at": "Γ", "distance_to_the_next_valence_band_eV": 0.0}, "ground_state": {"method": "r²SCAN", "program": "dft", "energy_above_hull_meV_per_atom": 64, "magnetic_order": "none"}, "notes_on_the_results": {"notes": ["The valence band comes within 0.02 eV of its top at the zone-boundary point k = (0, 1, 0) too.", "HSE06 puts a band edge in another valley, so the masses may differ from these."]}, "run_times": {"this_property": ["r²SCAN single point with band energies, 6 runs (16 atoms, 48 k-points): from 8 s (bands at 54 k-points) to 19 s (bands at 255 k-points) on 16 vCPUs (AMD EPYC), summing to 85 s.", "BoltzTraP2, band interpolation and Boltzmann transport (16 atoms, 7 bands, 777 irreducible k-points): 24 s on 4 vCPUs (AMD EPYC).", "Together these used 24 vCPU-minutes."]}}